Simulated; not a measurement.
{"formula": "Ag2GeS3", "space_group": "Cmc2_1", "property": "each d shell's own U and V, and the gap and moments with them", "method": {"name": "linear response for U and V in r²SCAN, starting from the crystal as relaxed in r²SCAN", "program": "dft", "settings": {"element": "Ag"}, "run_in": "r²SCAN+U+V", "as_run": ["Linear response in the DFT code, in r²SCAN, gives this crystal no U. Ag has a full d shell, with every orbital at least 98% filled, and a full shell barely responds to a shift of its levels, so that a U from it would mean nothing."], "in_general": "U, the repulsion within a d shell, and V, that with the ligands' p shells, come from their occupations' response to shifted levels, self-consistently in r²SCAN, on the ground state's structure and magnetic order. A U belongs to its functional and orbitals, here the 2+ ions'. Gaps missed measured ones by 0.4 eV on average in chlorides, bromides and chalcogenides, and 1 in oxides. MnF₂'s is over 3 eV too narrow. The DFT code calculates the states, their responses and each U and V. Our own scripts take means, gaps and orbitals' shares from its outputs, and the middle of any V that it gives only as a range."}, "values": {"mean_U_by_linear_response_in_r²SCAN_in_eV": null, "mean_V_to_the_ligands_by_linear_response_in_r²SCAN_in_eV": null, "band_gap_by_r²SCAN+U+V_in_eV": null, "band_gap_by_r²SCAN+U_with_its_own_U_and_no_V_in_eV": null, "largest_moment_of_an_atom_by_r²SCAN+U+V_in_μB": null}, "structure": {"cell": {"a": 11.814, "b": 7.04, "c": 6.451}, "sites": [["Ag", "8b", 0.1549, 0.1475, 0], ["Ge", "4a", 0, 0.3407, 0.4713], ["S", "4a", 0, 0.3592, 0.8348], ["S", "8b", 0.1565, 0.1956, 0.3889]], "relaxed_in": "r²SCAN", "starting_structure": "a calculated one from the Materials Project"}, "notes_on_the_results": {"notes": ["Linear response in the DFT code, in r²SCAN, gives this crystal no U. Ag has a full d shell, with every orbital at least 98% filled, and a full shell barely responds to a shift of its levels, so that a U from it would mean nothing."]}, "run_times": {"this_calculation": ["r²SCAN+U+V ground state (12 atoms, 2×2×2 k-mesh): 3 s on 16 vCPUs (Intel Xeon)."]}}